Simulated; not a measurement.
{"formula": "C12H22O4Pb", "space_group": "P-1", "property": "band gap", "method": {"name": "HSE06, without phonons or spin–orbit coupling, but for the values that name the coupling", "program": "dft", "known_error": "In our tests on 56 compounds of Tl, Pb or Bi, HSE06 without spin–orbit coupling missed the measured gap by 0.5 eV on average, and was usually too wide."}, "notes": ["The change that spin–orbit coupling makes to the gap is from HSE06 made self-consistent with it.", "In our tests on 16 gaps under 4 eV, HSE06 with the coupling was 0.2 eV narrower than measured on average, and it can be 1 eV narrower in an ionic crystal.", "Coordinates of k are in the reciprocal axes of the conventional cell."], "caution": "The crystal's structure or ground state is in some doubt; see the notes after the results.", "values": {"band_gap_eV": 5.58, "gap_type": "indirect", "valence_top_at": "zone-boundary point k = (0.5, −0.5, 0)", "conduction_bottom_at": "zone-boundary point k = (0, 0, 0.5)", "least_direct_gap_eV": 5.75, "least_direct_gap_at": "zone-boundary point k = (0, 0.5, −0.5)", "band_gap_with_spin_orbit_eV": 5.26, "least_direct_gap_with_spin_orbit_eV": 5.32}, "structure": {"cell": {"a": 4.591, "b": 7.131, "c": 20.38, "alpha": 93.45, "beta": 85.18, "gamma": 90.31}, "sites": [["Pb", "2i", 0.2206, 0.2479, 0.4647], ["H", "2i", 0.0497, 0.0633, 0.2256], ["H", "2i", 0.031, 0.1933, 0.9926], ["H", "2i", 0.1108, 0.0496, 0.099], ["H", "2i", 0.1269, 0.8091, 0.301], ["H", "2i", 0.1872, 0.2919, 0.2261], ["H", "2i", 0.1868, 0.6291, 0.9638], ["H", "2i", 0.1576, 0.7794, 0.1744], ["H", "2i", 0.2302, 0.6105, 0.8371], ["H", "2i", 0.2342, 0.2825, 0.0999], ["H", "2i", 0.2808, 0.5884, 0.7123], ["H", "2i", 0.2474, 0.5744, 0.2993], ["H", "2i", 0.2422, 0.3463, 0.8908], ["H", "2i", 0.2936, 0.5507, 0.1742], ["H", "2i", 0.3074, 0.8645, 0.9659], ["H", "2i", 0.3613, 0.8411, 0.8387], ["H", "2i", 0.2844, 0.3285, 0.7652], ["H", "2i", 0.423, 0.8132, 0.7127], ["H", "2i", 0.3376, 0.332, 0.637], ["H", "2i", 0.4436, 0.6842, 0.0666], ["H", "2i", 0.3947, 0.121, 0.8929], ["H", "2i", 0.4306, 0.0905, 0.6392], ["H", "2i", 0.4223, 0.1, 0.7645], ["C", "2i", 0.0365, 0.1957, 0.0994], ["C", "2i", 0.0156, 0.7893, 0.7749], ["C", "2i", 0.0866, 0.764, 0.6494], ["C", "2i", 0.1142, 0.7748, 0.9629], ["C", "2i", 0.1601, 0.7575, 0.8378], ["C", "2i", 0.2161, 0.7364, 0.7135], ["C", "2i", 0.2774, 0.7486, 0.4224], ["C", "2i", 0.3221, 0.7206, 0.2991], ["C", "2i", 0.3602, 0.6985, 0.1737], ["C", "2i", 0.4816, 0.7669, 0.3611], ["C", "2i", 0.4486, 0.2697, 0.8894], ["C", "2i", 0.5121, 0.752, 0.2358], ["O", "2i", 0.1721, 0.5902, 0.4348], ["O", "2i", 0.1703, 0.173, 0.3495], ["O", "2i", 0.2107, 0.8934, 0.4602], ["O", "2i", 0.2326, 0.7202, 0.5948]], "relaxed_in": "r²SCAN+rVV10", "starting_structure": "a measured one from the Crystallography Open Database"}, "ground_state": {"method": "r²SCAN+rVV10", "program": "dft", "energy_above_hull_meV_per_atom": 56, "band_gap_eV": 4.62, "band_gap_with_spin_orbit_eV": 4.35, "magnetic_order": "none"}, "notes_on_the_results": {"notes": ["The remaining notes are on the crystal's structure and ground state.", "The crystal's relaxation moved far from the starting structure.", "Its volume ends 9% smaller than in the measured structure from which it began. The calculation leaves out thermal and zero-point expansion."]}, "run_times": {"this_property": ["HSE06 single point with band energies, 2 runs (78 atoms): 37 s (12 k-points, bands at 7 k-points) and 41 s (8 k-points, bands at 4 k-points) on 32 vCPUs (Intel Xeon).", "HSE06+SOC single point with band energies (78 atoms, 8 k-points, bands at 4 k-points): 3.4 min on 32 vCPUs (Intel Xeon).", "Together these used 2.5 vCPU-hours."]}}